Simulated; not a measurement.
{"property": "capture of carriers at a defect's level", "host": "α-Al₂O₃", "formula": "Al2O3", "space_group": "R-3c", "defect": "La on a site of Al next to an interstitial H", "symbol": "La_Al–H_i", "level": "(+3/+2)", "series": ["Capture at the levels of La_Al–H_i in α-Al₂O₃", "Capture at the (+3/+2) level of La_Al in α-Al₂O₃, alone and with a neighbouring defect", "Capture at the (+3/+2) level of H_i in α-Al₂O₃, alone and with a neighbouring defect"], "method": "Every value is calculated by DFT, and not measured, in our plane-wave PAW DFT code. Each is under its method's name: the screened hybrid HSE06; DD-r²SCAN, which is r²SCAN with a share of 1/ε∞ = 0.322 of unscreened exact exchange; the middle-range hybrid HISS; or plain r²SCAN, whose gap is too narrow. The cell has 190 sites, on r²SCAN's lattice, with one mean-value k-point and smooth cutoffs centred on 510 eV (HSE06 and HISS) and 540 eV (DD-r²SCAN and r²SCAN). Each charge's start came from a search of many sites, shapes and spins in r²SCAN and HSE06, on an earlier build. HSE06 relaxed those starts. To find two states that a downhill path joins, one charge's structure is then given the other charge and relaxed. Each method relaxed both states at those spins, and followed each along the line through the minima, with closed shells kept unpolarised. Lower electronic states were searched for at both minima's structures, and not at the other points. The points take a looser SCF tolerance than the default, which moved a test's energy by under 0.2 meV. Where the carrier leaves its orbital on the defect, the difference of the two curves is extended as a straight line. Levels have Kumagai and Oba's correction (Phys. Rev. B 89, 195205), and count from that method's own band edges. The ions beyond the cell are added, as a second vibration that a point charge displaces, to the relaxation energies, Huang–Rhys factors, light, barriers and cross-sections. Cross-sections follow Alkauskas, Yan and Van de Walle (Phys. Rev. B 90, 075202), on each method's anharmonic curves. All take HSE06's electron–phonon coupling with the bands within 26 meV of the edge, uncorrected for the cell's charge, and a point charge's Sommerfeld factor at HSE06's harmonic mean mass. That analysis is by our own code. There is no spin–orbit coupling, dispersion term, vibrational entropy or narrowing of the gap by vibrations.", "lab_check": {"result": "This kind missed most of the marks that were set before it was compared with measurements. Only its levels passed. The figures are HSE06's, mostly for Si, Ge and GaN, and no gate oxide or silicon nitride was checked.", "levels": "Passed in HSE06 and DD-r²SCAN, and missed in the other two. 55 of 57 were found, and missed by 0.13 eV on average (10% of the gap), and by up to 0.67. DD-r²SCAN's missed by 0.13, HISS's by 0.18 and r²SCAN's by 0.28. Differences within a host missed by 0.14 eV, which is 90% of their mean size, though those over 0.2 eV had the right sign in 93% of pairs. The only three in oxides (Ga₂O₃ and ZnO) were all about 0.4 eV too shallow (34 to 71% of their depth). HSE06's gaps of GaN and AlN are 8% too narrow, and the other hybrids' 5 to 16% too wide. Oxides' gaps may be further off.", "relaxation_energies": "Missed. 20 were too large by 0.17 eV on average (53% of the measured mean), as an offset and not a factor, and the other hybrids' were larger still. In GaN about 0.07 eV of that comes from how the measured ones are defined. Changes within a host were good to 28%, and those over 0.1 eV had the right sign in 96% of pairs. Ten phonon energies were 37% too low, largely as they leave out the ions beyond the cell.", "light": "Missed. All 16 energies were too low, by 0.45 eV on average (17%; DD-r²SCAN's missed by 12% and HISS's by 11%) and by up to 1.3 in ZnO, though changes over 0.2 eV within a host all had the right sign. Ten widths in GaN were within 11% on average, but their order was unreliable.", "cross_sections": "Missed badly. 30 of 44 got a value. The 16 that release under three times their relaxation energy were off by a median factor of 10, and by up to 10⁵. The other 14 were off by a median factor of about 6,000, and by up to 10¹⁰ or more, nearly all too low, as were all 7 at attractive centres.", "barriers": "Missed. The cross-sections' own had a value for only 11, which missed by 0.02 eV on average, or as much as their size. Of the 16 classical barriers on the curves, 8 were under 0.1 eV, and the rest were 0.12 to 2.3 eV. So a high barrier or a small cross-section here doesn't show that the real capture is slow."}, "known_error": "A random sample, of 69 levels of 25 defects, was repeated in HSE06 in a cell about twice as large, at one k-point. In gaps over 2 eV the levels moved by 0.3% of the gap on average, the relaxation energies by 1.5% of their mean and the barriers by 5% of theirs. In narrower gaps those were 1.3%, 7% and 27%, the last mostly in a few cases. Cross-sections typically moved under twofold, but at worst by over 10⁵ (in Ge). By the later, fuller set of those repeats, about one in nine distances between the minima, and one in seven Huang–Rhys factors, moved by 10% or more. Searching 26 crossings in all coordinates changed their barriers by about 20% of their mean, and lowered 5 by over 0.1 eV. In a small cell, VASP's HSE06 repeated 172 sums of the two relaxation energies to 0.3% of their mean in the wider gaps, and to 0.5% in the narrower. In one more it ended in another electronic state, and was 55% higher. A barrier that rests on an extended curve is rough. Searching 61 defects again, with three times the random moves, found a lower state at 7 of their 183 stable charges (4%).", "definitions": "Q is the mass-weighted distance along the straight line from the higher charge's minimum (x = 0) to the lower's (x = 1). A charge's relaxation energy is its energy at the other's structure above its own minimum. Its phonon energy is from the cell's curvature along Q about that minimum, and its Huang–Rhys factor counts the phonons in its relaxation. A barrier on the curves is the least classical energy at which the two states meet, with the carrier at its band's edge. Tunnelling or a crossing off the line can make a real activation energy far lower, and a repulsive centre's field adds to it. Marcus's is (released − λ)²/4λ, for the mean relaxation energy λ, where the two are within twofold. A capture is inverted if it releases more than the final charge's relaxation energy. Light's energies are vertical ones, between the level and that band's edge. They're given where they lie in the gap and both charges keep the carrier on the defect, and don't show that it glows. A width is at half height, for a Gaussian. It takes one vibration along the line for all those in the cell, and so is narrower than they would give wherever soft and stiff ones both take part. A cross-section is for direct capture by many phonons alone, into one final structure, and is the coefficient over √(3kT/m), with the density-of-states mass. It leaves out capture through excited or hydrogen-like states, other vibrations, Auger capture and light, so a real one can be far larger. The carrier is taken to be in its band, though many oxides trap holes by themselves. A host's atom between the sites, with an empty site beside it, has sometimes just swung aside by about 1 Å, with its bonds whole. A small v is a vacancy.", "notes_with_values_in_HSE06_unless_they_name_another_method": ["Some of these results are doubtful; see the notes after them."], "band_gap_eV": {"HSE06": 8.11, "DD-r²SCAN": 10.15, "HISS": 9.45, "r²SCAN": 7.15}, "level_above_valence_band_eV": {"HSE06": 0.06, "DD-r²SCAN": 1.08, "HISS": 0.53, "r²SCAN": -0.51}, "distance_between_the_minima_u½Å": {"HSE06": 1.89, "DD-r²SCAN": 2.27, "HISS": 2.23, "r²SCAN": 1.01}, "longest_move_of_an_atom_Å": {"HSE06": 0.18, "DD-r²SCAN": 0.22, "HISS": 0.21, "r²SCAN": 0.06}, "part_of_each_relaxation_energy_from_ions_beyond_the_cell_eV": 0.39, "states": [{"charge": 3, "net_spin_μB": 2, "structure_in_HSE06": "One La lies 0.55 Å from a 6-fold site of Al, with 10 O at 2.13 to 3.02 Å. One H lies between the sites, with 1 O at 0.99 Å. Those two atoms are 3.36 Å apart.", "relaxation_is_a_rough_one_from_an_extended_curve_in": "HSE06 and r²SCAN", "relaxation_energy_eV": {"HSE06": 1.07, "DD-r²SCAN": 1.41, "HISS": 1.36, "r²SCAN": 0.54}, "phonon_energy_meV": {"HSE06": 46, "DD-r²SCAN": 47, "HISS": 47, "r²SCAN": 33}, "Huang_Rhys_factor": {"HSE06": 18.0, "DD-r²SCAN": 25.0, "HISS": 24.0, "r²SCAN": 7.9}}, {"charge": 2, "net_spin_μB": 1, "structure_in_HSE06": "One La lies 0.57 Å from a 6-fold site of Al, with 11 O at 2.13 to 3.05 Å. One H lies between the sites, with 1 O at 0.98 Å. Those two atoms are 3.39 Å apart.", "relaxation_energy_eV": {"HSE06": 1.56, "DD-r²SCAN": 1.95, "HISS": 1.95, "r²SCAN": 0.6}, "phonon_energy_meV": {"HSE06": 57, "DD-r²SCAN": 55, "HISS": 55, "r²SCAN": 42}, "Huang_Rhys_factor": {"HSE06": 24.0, "DD-r²SCAN": 32.0, "HISS": 32.0, "r²SCAN": 8.4}}], "electron_capture": {"reaction": "La_Al–H_i(+3) + e⁻ → La_Al–H_i(+2)", "centre": "attractive", "energy_released_eV": {"HSE06": 8.05, "DD-r²SCAN": 9.07, "HISS": 8.91, "r²SCAN": 7.66}, "barrier_rests_on_an_extended_curve_in": "HSE06, DD-r²SCAN, HISS and r²SCAN", "barrier_on_the_curves_eV": {"HSE06": "over 2.5", "DD-r²SCAN": "over 2.5", "HISS": "over 2.5", "r²SCAN": "over 2.5"}, "Marcus's_barrier_eV": {"HSE06": "over 2.5", "DD-r²SCAN": "over 2.5", "HISS": "over 2.5", "r²SCAN": "over 2.5"}, "emitted_light_eV": {"HSE06": 6.49, "DD-r²SCAN": 7.12, "HISS": 6.97, "r²SCAN": 7.07}, "its_width_at_0_K_eV": {"DD-r²SCAN": 0.8, "HISS": 0.81, "r²SCAN": 0.54}, "doubts_on_the_cross_section": "In HSE06 the capture releases over three times its relaxation energy, where one vibration gives far too little, and other routes usually take over. The coupling was taken at a minimum beyond the stretch over which the curves follow one orbital, so it may be another orbital's. An attractive centre often captures much faster through its hydrogen-like states.", "direct_multiphonon_cross_section_at_300_K_cm²": {"HSE06": "under 1e-24", "DD-r²SCAN": "under 1e-24", "HISS": "under 1e-24", "r²SCAN": "under 1e-24"}, "in_HSE06": {"coupling_eV_per_u½Å": 0.019, "coupling_taken_at": "La_Al–H_i(+3)", "Sommerfeld_factor_at_300_K": 30.0}}, "hole_capture": {"reaction": "La_Al–H_i(+2) + h⁺ → La_Al–H_i(+3)", "centre": "repulsive", "energy_released_eV": {"HSE06": 0.06, "DD-r²SCAN": 1.08, "HISS": 0.53, "r²SCAN": -0.51}, "barrier_rests_on_an_extended_curve_in": "DD-r²SCAN", "barrier_on_the_curves_eV": {"DD-r²SCAN": 0.05}, "Marcus's_barrier_eV": {"HSE06": 0.3, "DD-r²SCAN": 0.05, "HISS": 0.19, "r²SCAN": 0.51}, "absorbed_light_that_frees_the_carrier_eV": {"HSE06": 1.62, "DD-r²SCAN": 3.03, "HISS": 2.48, "r²SCAN": 0.09}, "doubts_on_the_cross_section": "The coupling was taken at a minimum beyond the stretch over which the curves follow one orbital, so it may be another orbital's. A point charge overstates the repulsion of so heavy or weakly screened a carrier.", "direct_multiphonon_cross_section_at_300_K_cm²": {"HSE06": "under 1e-24", "DD-r²SCAN": 2.8e-21, "HISS": 1.4e-23}, "in_HSE06": {"coupling_eV_per_u½Å": 0.011, "coupling_taken_at": "La_Al–H_i(+3)", "Sommerfeld_factor_at_300_K": 5.9e-06}}, "agreement_between_methods": {"the_level_lies": {"in the gap's lower half": "HSE06, DD-r²SCAN and HISS", "outside the gap": "r²SCAN"}, "the_lower_barrier_on_the_curves_is": {"the hole's": "HSE06, DD-r²SCAN, HISS and r²SCAN"}, "the_electron's_capture_is": {"inverted": "HSE06, DD-r²SCAN, HISS and r²SCAN"}, "the_hole's_capture_is": {"not inverted": "HSE06, DD-r²SCAN, HISS and r²SCAN"}, "range_of_λ_among_the_hybrids_as_percent_of_its_mean": 24}, "atoms_in_HSE06": {"orbital_that_takes_the_carrier": "By Löwdin's projections at x = 0.5 and one k-point, which can make like atoms differ, it has 37% on O11 (mostly p), 32% on O6 (mostly p) and 6% on La1 (mostly d), and 12% on the half of the atoms that is furthest from the defect.", "bonds_and_near_distances_that_change_most_Å_from_+3_to_+2": ["O11–Al6 2.211 → 1.973", "O6–O11 2.11 → 2.32", "O11–Al8 1.960 → 1.813", "Al6–O10 1.819 → 1.922", "O6–La1 2.224 → 2.135", "Al7–O13 1.887 → 1.976", "Al5–O6 1.888 → 1.811"], "columns": "atom | place at x = 0, in Å from the defect's middle | move to x = 1, in Å | moments at x = 0 and 1, in μB | Bader charges likewise", "nearest_atoms": ["La1 | -0.12 -0.96 1.37 | -0.06 0.00 0.01 | 0.06 0.04 | 2.16 2.13", "H1 | 0.12 0.96 -1.37 | 0.02 0.02 0.00 | 0.00 0.00 | 0.62 0.62", "O1 | 0.60 0.57 -0.60 | 0.00 0.00 0.00 | 0.00 0.00 | -1.52 -1.52", "O2 | -0.98 0.48 -2.62 | 0.00 0.00 -0.01 | 0.00 0.00 | -1.70 -1.70", "Al1 | -0.14 -1.03 -1.85 | 0.00 0.00 0.01 | 0.00 0.00 | 2.59 2.59", "O3 | 1.54 1.75 -2.69 | 0.00 0.00 0.00 | 0.00 0.00 | -1.72 -1.72", "Al2 | -0.17 2.05 0.44 | 0.00 0.01 0.01 | 0.00 0.00 | 2.59 2.59", "O4 | -1.04 0.94 1.71 | -0.01 0.03 0.01 | 0.01 0.01 | -1.61 -1.62", "O5 | -1.41 -2.72 1.72 | -0.02 -0.04 0.00 | 0.25 0.31 | -1.44 -1.39", "O6 | 2.07 -1.08 1.70 | -0.14 0.11 -0.04 | 0.32 0.00 | -1.38 -1.62", "Al3 | 2.35 0.50 -1.42 | 0.01 -0.02 0.02 | 0.00 0.00 | 2.59 2.59", "O7 | -1.76 2.00 -0.50 | 0.00 0.00 0.00 | 0.00 0.00 | -1.72 -1.72", "Al4 | -0.11 1.86 -3.56 | 0.00 0.00 0.00 | 0.00 0.00 | 2.59 2.59", "O8 | 0.67 -2.19 -0.58 | 0.00 0.00 0.00 | 0.00 0.00 | -1.66 -1.67", "O9 | -1.61 -0.95 -0.57 | -0.02 -0.01 -0.02 | 0.01 0.00 | -1.66 -1.67", "O10 | 0.54 -2.32 3.71 | 0.04 -0.01 -0.02 | 0.00 0.00 | -1.71 -1.70", "Al5 | 2.40 0.56 2.57 | -0.03 -0.01 -0.04 | 0.01 0.00 | 2.59 2.59", "Al6 | 2.26 -2.31 3.11 | 0.10 0.04 -0.14 | 0.01 0.00 | 2.58 2.59", "O11 | 3.81 -2.28 1.54 | 0.00 -0.06 0.10 | 0.51 0.00 | -1.26 -1.72", "O12 | -3.33 -3.63 1.50 | 0.01 0.01 0.02 | 0.57 0.52 | -1.19 -1.25", "Al7 | 4.70 -0.82 0.76 | -0.04 -0.08 0.06 | 0.01 0.00 | 2.59 2.59", "O13 | 5.38 0.39 -0.52 | 0.01 -0.02 0.01 | 0.00 0.00 | -1.72 -1.72", "Al8 | 4.68 -3.70 2.56 | -0.01 0.03 -0.06 | 0.01 0.00 | 2.59 2.59"]}, "curves_in_HSE06": {"columns": "x | Q in u½Å | the cell's energy in eV above its own minimum, of La_Al–H_i(+3) | of La_Al–H_i(+2). Brackets mark a point that the curve leaves out, as one charge's electrons are changing their state there or before it, and a dash one that wasn't obtained.", "points": ["-1.61 | -3.04 | 2.602 | –", "-1.19 | -2.25 | 1.404 | –", "-0.79 | -1.49 | 0.608 | –", "-0.41 | -0.77 | 0.157 | (1.539)", "0.00 | 0.00 | 0.000 | (1.166)", "0.25 | 0.47 | 0.054 | 0.728", "0.50 | 0.94 | 0.202 | 0.334", "0.75 | 1.42 | 0.398 | 0.085", "1.00 | 1.89 | (0.560) | 0.000", "1.32 | 2.49 | (0.782) | 0.149", "1.64 | 3.10 | (1.246) | 0.612", "1.96 | 3.70 | – | 1.414", "2.28 | 4.31 | – | 2.617"]}, "host_crystal": {"primitive_cell_Å": ["-4.7596 0.0000 0.0000", "2.3798 -4.1219 0.0000", "-2.3798 1.3740 4.3321"], "supercell_matrix": [[-2, -3, -1], [0, 2, -1], [3, 0, -1]], "nearest_image_Å": 12.7, "means_over_directions_in_r²SCAN": {"optical_permittivity": 3.1, "static_permittivity": 10.1, "mean_longitudinal_optical_phonon_meV": 108}, "masses_of_one_band_and_valley_in_HSE06": {"electron": {"density_of_states": 0.38, "harmonic_mean": 0.38}, "hole": {"density_of_states": 2.1, "harmonic_mean": 0.9}}}, "notes_on_the_results": {"notes_with_values_in_HSE06_unless_they_name_another_method": ["The search for starts, in HSE06 or r²SCAN, met a state well under its own lowest La_Al–H_i(+3), at this charge or another, in which the host had rearranged further or another defect had formed. That state wasn't taken as a start.", "The search for starts, in HSE06 or r²SCAN, met a state well under its own lowest La_Al–H_i(+2), at this charge or another, in which the host had rearranged further or another defect had formed. That state wasn't taken as a start.", "In the search for starts this pair at +3 lay above its separated parts at every Fermi level, so there it isn't bound, and would last only while they can't move.", "In HSE06, DD-r²SCAN and HISS the carrier changes its orbital on the defect between the minima. The curves keep to one orbital, so barriers beyond that change are less sure.", "In r²SCAN the level lies outside the gap, so one of the two charges would give up its carrier to a band."]}, "run_times": ["HSE06 relaxation and search for lower electronic states in our DFT code, 3 runs (191 atoms): 22 to 45 s each on one H100.", "HSE06 in our DFT code: both charges' relaxations, the points of both curves, and the searches for lower electronic states (191 atoms): 188 s on one H100.", "HSE06 relaxation of the perfect supercell, and band edges in the primitive cell, in our DFT code (190 atoms): 22 s on one H200.", "HSE06 electron–phonon couplings with the band edges in our DFT code (191 atoms): 140 s on one H100.", "DD-r²SCAN in our DFT code: both charges' relaxations, the points of both curves, and the searches for lower electronic states (191 atoms): 249 s on one H100.", "DD-r²SCAN relaxation of the perfect supercell, and band edges in the primitive cell, in our DFT code (190 atoms): 14 s on one H200.", "HISS in our DFT code: both charges' relaxations, the points of both curves, and the searches for lower electronic states (191 atoms): 327 s on one H100.", "HISS relaxation of the perfect supercell, and band edges in the primitive cell, in our DFT code (190 atoms): 28 s on one H200.", "r²SCAN in our DFT code: both charges' relaxations, the points of both curves, and the searches for lower electronic states (191 atoms): 967 s on 32 vCPUs (AMD EPYC 9755).", "r²SCAN relaxation of the perfect supercell, and band edges in the primitive cell, in our DFT code (190 atoms): 12 s on 32 vCPUs (AMD EPYC)."]}